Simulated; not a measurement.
{"formula": "HfTaIr", "space_group": "Pmmn", "property": "relaxed structure and formation energy", "method": {"name": "r²SCAN", "program": "dft", "known_error": "On alloys and other crystals with few anions or none in our tests, it missed measured formation enthalpies by 0.05 eV per atom and volumes by 1.5% on average. Its competing phases and elements may have used any of our builds. Put on one zero, their energies agreed within 0.13 meV per atom in nine of ten, but about one magnetic run in fifty ended in another state."}, "notes": ["A learned potential took the relaxation's first steps, and DFT finished it. No distortion of lower symmetry was looked for, except any that an order of spins or orbitals brings, so the crystal may be unstable against one.", "The values with spin–orbit coupling rest on a further run, with no atom moved. All the others leave it out.", "The hull is built from a list of measured and predicted phases of these elements, in the same method. Most of those were relaxed by a learned potential and then loosely by DFT, which in a few left the potential's cell as it was.", "In our tests the cohesive energies of 22 transition metals missed by 0.4 eV per atom on average, and a compound carries its elements' errors in proportion.", "The states at the Fermi level are averaged over about 0.1 eV.", "The formation energy is relative to hcp Hf, bcc Ta and fcc Ir.", "Our list of phases has no other structure of this formula, so none was compared."], "structure": {"origin_choice": 2, "cell": {"a": 3.221, "b": 4.436, "c": 7.62}, "sites": [["Hf", "2a", 0.25, 0.25, 0.1452], ["Ta", "2b", 0.25, 0.75, 0.4923], ["Ir", "2a", 0.25, 0.25, 0.7852]], "relaxed_in": "r²SCAN", "before_relaxation": {"source": "a calculated one from the Alexandria database", "space_group": "Pmmn", "origin_choice": 2, "cell": {"a": 3.227, "b": 4.449, "c": 7.662}, "sites": [["Hf", "2a", 0.25, 0.25, 0.1447], ["Ta", "2b", 0.25, 0.75, 0.4948], ["Ir", "2a", 0.25, 0.25, 0.7857]]}}, "values": {"formation_energy_eV_per_atom": -0.651, "energy_above_hull_meV_per_atom": 95, "cohesive_energy_eV_per_atom": 7.8, "band_gap_eV": 0.0, "states_at_fermi_level_per_eV_per_atom": 0.68, "unenhanced_sommerfeld_coefficient_mJ_per_K2_per_mol_of_atoms": 1.6, "density_g_per_cm3": 16.83, "volume_Å3_per_atom": 18.15, "magnetic_order": "none", "formation_energy_with_spin_orbit_eV_per_atom": -0.658, "band_gap_with_spin_orbit_eV": 0.0, "states_at_fermi_level_with_spin_orbit_per_eV_per_atom": 0.62, "dimensions_of_bonding": 3, "is_polar": false, "nearest_neighbours_Å": {"Ta–Ir": 2.66, "Hf–Ir": 2.74}, "neighbours": {"Hf": "5 Ir (1 at 2.74 and 4 at 2.79 Å), 4 Ta (2 at 3.20 and 2 at 3.45 Å) and 6 Hf (2 at 3.22 and 4 at 3.52 Å)", "Ta": "4 Ir (2 at 2.66 and 2 at 3.15 Å), 6 Ta (4 at 2.74 and 2 at 3.22 Å) and 4 Hf (2 at 3.20 and 2 at 3.45 Å)", "Ir": "4 Ta (2 at 2.66 and 2 at 3.15 Å), 5 Hf (1 at 2.74 and 4 at 2.79 Å) and 2 Ir at 3.22 Å"}, "lowest_mixture_of_other_formulas": [{"formula": "Ta3Ir", "space_group": "Pm-3n", "share_of_atoms": 0.444, "formation_energy_eV_per_atom": -0.542, "structure_is_by_analogy": true}, {"formula": "Hf2Ir", "space_group": "Pnma", "share_of_atoms": 0.333, "formation_energy_eV_per_atom": -0.812, "structure_is_from": "OQMD"}, {"formula": "HfIr", "space_group": "Cmcm", "share_of_atoms": 0.222, "formation_energy_eV_per_atom": -1.053, "structure_is_by_analogy": true}], "energy_above_that_mixture_meV_per_atom": 95}, "notes_on_the_results": {"notes": ["No lower state came from starting with parallel or opposed spins."]}, "run_times": {"relaxation_and_ground_state": ["The learned potential PET-MAD, first guess at the structure, which DFT may not use (6 atoms): 17 s on 4 vCPUs (AMD EPYC).", "r²SCAN single point, 9 runs: from 9 s (6 atoms, 288 k-points, light settings) to 48 s (12 atoms, 168 k-points, spin-polarised, light settings) on 4 vCPUs (Intel Xeon), summing to 3.1 min.", "r²SCAN single point, 3 runs (12 atoms, 144 k-points, spin-polarised, light settings): 8 to 16 s each on 16 vCPUs, summing to 35 s.", "r²SCAN relaxation (6 atoms, 360 k-points, 6 steps): 20 s on 4 vCPUs (Intel Xeon).", "r²SCAN relaxation (6 atoms, 840 k-points, 6 steps): 16 s on 16 vCPUs (Intel Xeon).", "r²SCAN single point with band energies (6 atoms, 420 k-points, bands at 338 k-points): 6 s on 16 vCPUs (AMD EPYC).", "r²SCAN single point with density of states (6 atoms, 216 k-points, 1,728-point k-mesh for the density of states): 20 s on 4 vCPUs (Intel Xeon).", "r²SCAN+SOC single point with density of states (6 atoms, 216 k-points, 1,728-point k-mesh for the density of states): 26 s on 16 vCPUs (Intel Xeon).", "Together these used 38 vCPU-minutes."]}}